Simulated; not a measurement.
{"what": "The passage of one O atom through graphene with a four-atom hole (one C and its three neighbours).", "series": ["Non-metal atoms through graphene with a four-atom hole (one C and its three neighbours) (the atom changes)", "O atoms through openings in graphene (the opening changes)"], "method": "Plane-wave PAW DFT in VASP 6.6.1, with Gaussian smearing of 0.05 eV, and a correction of the energy for the cell's dipole. Structures, and every value that names no other method, are from r²SCAN+rVV10 on a shifted 2×2 k-mesh, at its own lattice constant. Structures, paths and vibrations are on quicker settings (450 eV, coarser grids and softer datasets), and the values under energies are single points at 500 eV. At each minimum and top the next lower total moment was tried too. So was the next higher, if the free guest and the empty sheet have that much, if moments were opposed, or if the gap for turning a spin was under 1.2 eV. Where a low-lying state had two or more unpaired electrons on separate atoms, one start with those opposed was tried as well. The values of HSE06+D3(BJ), rev-vdW-DF2, RPBE+D3(0) are single points at those structures, from r²SCAN+rVV10's lowest spin state and any of another total within 0.4 eV, and not their own minima or saddles. D3 is added by the library dftd3, with no three-body term. Each value under energies includes the change that r²SCAN+rVV10 gave on a shifted 4×4 k-mesh. The periodic cell is neutral, with one guest, and the sheet free-standing, with no substrate or field. Spin is collinear, with no spin–orbit coupling. Energies are static, with no zero-point or thermal terms, except where they say so.", "search": "The learned potential PET-MAD-S 1.6 proposed the structures: it dropped the atom on up to ten spots of each face (or of one, where they're alike) and put it at 16 random places in the sheet, all within 3.1 Å of the defect's middle. The minima and tops given here were then relaxed in r²SCAN+rVV10, with every atom free and the cell fixed, by our own optimiser. A hop's images were roughly relaxed across it, each with a spring to its proposed place, and its saddle was then converged with no spring. A saddle's order was tested only in the guest's own vibrations. The atom was also dropped into the widest channel in r²SCAN+rVV10 itself, and straight over the potential's best landing if that lay within the sheet and no other drop had reached it. The path is the lowest over all those hops, which may be joined through copies by symmetry. Hops that looked far lower than the highest weren't climbed. No path was tried on which the atom stays behind in place of one of the sheet's, or carries one away, so a lower route may exist.", "lab_check": "This kind missed its only measured barrier: r²SCAN+rVV10 gives 4.2 eV for H through flat graphene, four times the 1.0 eV that one lab infers for it (Sun et al., arXiv:1912.09220), perhaps of another process. H's binding to graphene is within 3% of a value inferred from its lifetime on graphite, and Si's bond in graphene's vacancy within 4% of its imaged length. Six of seven observed sites or moments are right. The exception is H on h-BN, which is seen on B in a thin film, and here rests unbonded. Nothing is checked for the chalcogenides, or for a barrier at a defect.", "known_errors": "The search can miss a lower path or minimum. Two random cases that were searched again, harder and from another seed, gave the same within 1 meV, which is too few to say how often. The cell's size is still untested for atoms. The other functionals are at the main one's lattice constant, so part of their spread is strain. In graphene and h-BN, RPBE gains about 0.8 eV for each Å by which the sheet's bonds lengthen in all, which can be most of a low barrier, and rev-vdW-DF2 a third of that. ", "definitions": "A minimum counts if the guest has pulled none of the sheet's atoms from its place and lies within 3.9 Å of the defect's axis, or else only where no other was found. A landing is the lowest such one that an atom dropped from that side relaxed into, which can lie within the sheet, or any lower one on the paths at over 0.5 Å from the middle on that side, if the way from there has the same top. A barrier is the path's top over that landing, so it leaves out the energy to get away again afterwards. The binding energy is the free atom's and the empty sheet's, less that of the deepest minimum that counts, which needn't lie on the path. A height is over the sheet's middle plane, as that lies about the atom. ", "doubts": ["Some of these results are doubtful; see the notes after them."], "empty_sheet": {"cell": "C68", "lattice_constant_A": 2.456, "faces_are_alike": true, "widest_straight_channel_radius_to_the_nuclei_A": 2.25, "buckling_A": 0.0, "cell_moment_muB": {"r²SCAN+rVV10": 1.0, "HSE06+D3(BJ)": 1.0, "rev-vdW-DF2": 0.01, "RPBE+D3(0)": 0.01}, "about_the_moments": "On the finer k-mesh r²SCAN+rVV10 gives the cell 1.22 μB, so these moments come partly from the coarser one.", "about": "It was relaxed from the lowest form that an earlier search, in our DFT code, had found from starts near the plain cut. One whose atoms have hopped to other sites could be lower.", "largest_move_as_the_opening_relaxed_A": 0.43}, "free_atom_moment_muB": {"r²SCAN+rVV10": 2.0, "HSE06+D3(BJ)": 2.0, "rev-vdW-DF2": 2.0, "RPBE+D3(0)": 2.0}, "outcome": "From above the atom relaxes as far as it does from below, so no barrier was found on the way in. What holds it back is the depth of its minimum. In r²SCAN+rVV10 the opening holds the atom 5.6 eV more tightly than the perfect sheet's face does, so getting away costs more than passing.", "energies": {"barrier_from_above_eV": {"r²SCAN+rVV10": 0.0}, "binding_energy_eV": {"r²SCAN+rVV10": 7.4, "HSE06+D3(BJ)": 7.45, "rev-vdW-DF2": 7.39, "RPBE+D3(0)": 6.73}, "deepest_minimum_over_half_a_molecule_of_O₂_eV": {"r²SCAN+rVV10": -4.6, "HSE06+D3(BJ)": -4.77, "rev-vdW-DF2": -4.32, "RPBE+D3(0)": -3.85}, "deepest_minimum_over_an_adatom_on_the_perfect_sheet_eV": {"r²SCAN+rVV10": -5.61, "HSE06+D3(BJ)": -5.85, "rev-vdW-DF2": -5.21, "RPBE+D3(0)": -4.91}}, "agreement": {"binding_energy": "The 4 functionals span 0.72 eV (10% of r²SCAN+rVV10's value), and agree on the sign."}, "landing_from_above": {"height_A": 0.0, "nearest_neighbours_A": {"C": [1.36, 1.36]}, "moment_in_the_guest's_paw_sphere_muB": 0.0, "guest_bader_charge_e": -1.16, "largest_move_of_a_sheet_atom_A": 0.33, "sheet_bonds_opened": ["C–C from 1.74 to 2.39 Å"], "cell_moment_muB": 0}, "held_in_the_widest_channel": {"about": "In r²SCAN+rVV10 on the quicker settings, with the atom held at the height at which that is narrowest, and all else roughly relaxed on a spring. It needn't be a minimum or a saddle.", "over_the_free_atom_eV": 0.79}, "structures": {"about": "Cartesian positions in Å, from r²SCAN+rVV10, of the guest and then of 24 of the sheet's atoms about its way.", "cell": [[14.737, 0.0, 0.0], [-7.368, 12.762, 0.0], [0.0, 0.0, 14.0]], "empty": ["C -0.87 2.08 0.00", "C -2.41 4.20 0.00", "C -1.16 3.49 0.00", "C 1.37 -1.79 0.00", "C 2.45 -2.76 0.00", "C 2.23 -0.29 0.00", "C 3.61 -0.74 0.00", "C 0.87 2.08 0.00", "C 2.08 1.20 0.00", "C 0.00 4.28 0.00", "C 1.16 3.50 0.00", "C 3.71 -2.14 0.00", "C 3.50 2.02 0.00", "C 2.41 4.20 0.00", "C 3.61 3.47 0.00", "C -3.61 -0.74 0.00", "C -3.71 -2.14 0.00", "C -2.45 -2.76 0.00", "C -2.24 -0.29 0.00", "C -3.50 2.02 0.00", "C -2.09 1.21 0.00", "C -3.61 3.47 0.00", "C -1.37 -1.79 0.00", "C 0.00 -2.41 0.00"], "landing_from_above": ["O 0.00 1.43 0.00", "C -1.20 2.07 0.00", "C -2.46 4.22 0.00", "C -1.23 3.49 -0.01", "C 1.39 -1.76 0.00", "C 2.46 -2.74 0.00", "C 2.33 -0.28 0.00", "C 3.67 -0.76 0.00", "C 1.20 2.07 0.00", "C 2.34 1.22 0.00", "C 0.00 4.21 -0.01", "C 1.23 3.49 -0.01", "C 3.74 -2.16 0.00", "C 3.61 2.03 0.00", "C 2.46 4.22 0.00", "C 3.66 3.48 0.00", "C -3.67 -0.76 0.00", "C -3.73 -2.16 0.00", "C -2.46 -2.74 0.00", "C -2.33 -0.27 0.00", "C -3.61 2.03 0.00", "C -2.34 1.23 0.00", "C -3.66 3.48 0.00", "C -1.38 -1.76 0.00", "C 0.00 -2.35 0.00"]}, "notes_on_the_results": {"doubts": ["1 of the proposed minima didn't relax in DFT, and could be lower."]}, "run_times": ["r²SCAN+rVV10 relaxations of the perfect sheet's unit in VASP, at eight lattice constants (2 atoms): 292 s on 8 vCPUs (AMD EPYC).", "r²SCAN+rVV10 relaxation in VASP, with any trials of other spin states, 5 runs (68 to 69 atoms): 4,294 to 23,444 s each on 16 vCPUs (AMD EPYC, Intel Xeon).", "a search for resting places and paths, by the learned potential PET-MAD-S 1.6 (69 atoms): 100 s on 8 vCPUs (Intel Xeon).", "r²SCAN+rVV10 relaxation of one image across its path, in VASP (69 atoms): 4,683 s on 16 vCPUs (AMD EPYC).", "single points in VASP, with any trials of other spin states, by r²SCAN+rVV10, rev-vdW-DF2, RPBE+D3(0), 2 runs (68 to 69 atoms): 6,286 to 9,181 s each on 16 vCPUs (AMD EPYC).", "single points in VASP, with any trials of other spin states, by r²SCAN+rVV10, HSE06+D3(BJ), 2 runs (68 to 69 atoms): 4,886 to 8,887 s each on 32 vCPUs (AMD EPYC).", "single points in VASP, with any trials of other spin states, by r²SCAN+rVV10, rev-vdW-DF2, RPBE+D3(0), 2 runs (1 to 2 atoms): 398 to 596 s each on 8 vCPUs (AMD EPYC).", "single points in VASP, with any trials of other spin states, by r²SCAN+rVV10, HSE06+D3(BJ), 2 runs (1 to 2 atoms): 380 to 462 s each on 8 vCPUs (AMD EPYC).", "single points in VASP, with any trials of other spin states, by r²SCAN+rVV10 (1 atoms): 135 s on 8 vCPUs (AMD EPYC).", "r²SCAN+rVV10 relaxation in VASP, with any trials of other spin states (2 atoms): 500 s on 8 vCPUs (AMD EPYC)."]}